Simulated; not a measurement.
{"formula": "MnAu6", "space_group": "P4/mmm", "property": "magnetocrystalline anisotropy and orbital moments", "method": {"name": "r²SCAN with spin–orbit coupling, in the projected form, by second variation, summed by tetrahedra", "program": "dft", "known_error": "On 20 ferromagnetic metals in our tests, given their measured structures and orders, it had the measured easy direction for 16 and the anisotropy constant within a factor of two for 10, but another order can reverse its sign. r²SCAN has no unique form for spins that can tilt. On 60 random magnets with small cells, in the DFT code but with smearing, older PAW data and coarser k-meshes, the spin–orbit part in its multicollinear form, which we trust less, differed from the projected form's by a median of 21%, and had the other sign for 6. In the projected form, second variation came within 10% of self-consistent runs for 56 of the 58 of those that had both."}, "notes": ["In the calculated order, spins are opposed in half of the Mn–Mn pairs at 3.99 Å and in all at 5.65 Å. The real crystal's pattern can be another.", "The anisotropy is for 0 K, and includes the dipolar energy. We haven't tested the orbital moments against measurements.", "An element's sites are numbered as they come in the structure.", "The remaining notes are on the crystal's structure and ground state.", "r²SCAN can give a metal moments that are too large, or that the real one lacks, and can choose the wrong order."], "caution": "Some of these results are doubtful; see the notes after them.", "structure": {"cell": {"a": 3.993, "c": 8.153}, "sites": [["Mn", "1a", 0, 0, 0], ["Au", "1b", 0, 0, 0.5], ["Au", "1c", 0.5, 0.5, 0], ["Au", "4i", 0, 0.5, 0.2553]], "relaxed_in": "r²SCAN", "starting_structure": "a calculated one from the Alexandria database"}, "values": {"anisotropy_constant_MJ_per_m3": 0.12, "anisotropy_energy_meV_per_magnetic_atom": 0.094, "easy_axis": "c", "hard_axis": "b", "direction_is_clear_of_the_k_point_error": true, "orbital_moments_μB": {"spins along c": {"Mn": -0.002, "Au3": 0.007}, "spins along a": {"Mn": -0.001, "Au3": 0.008}}}, "ground_state": {"method": "r²SCAN", "program": "dft", "energy_above_hull_meV_per_atom": 70, "magnetic_order": "antiferromagnetic"}, "notes_on_the_results": {"notes": ["Spin–orbit coupling is added to the collinear state by second variation. In r²SCAN the spin moments within atomic spheres are Mn ±4.32 μB.", "The easiest direction is c. Spins along a cost 0.094 meV per magnetic atom more, and along b, the hardest, 0.185. The barrier between the first two is K = 0.116 MJ/m³, to within about 0.051 from the k-points and how they are summed. The order has less symmetry than the crystal, and this is for the domain whose spins are reversed by the shortest step along b and kept by that along a.", "In meV per magnetic atom, the energy along a less that along c is made of +0.063 from spin–orbit coupling in second variation with smearing, +0.063 from removing the smearing and −0.033 from the dipolar fields between the atoms (without a sample's shape). Half the change in each element's spin–orbit energy is Mn −0.144, Au +0.213. That splits what two elements cause together equally between them, and would add up to the first part if second order were exact. The shares leave out what removing the smearing adds, so they are at best a rough guide to which element causes the anisotropy.", "Orbital moments are means over a site's atoms, projected on orthogonalised (Löwdin) atomic orbitals, in second variation, and positive where parallel to the atom's spin.", "The elements' parts nearly cancel, so second variation may be far off a self-consistent result.", "The dipolar part is summed over the spin density of the run without spin–orbit coupling. It leaves out each atom's field on itself, taking an atom to be all the points that lie nearest to it. With touching spheres as the atoms, it would be −0.032 meV per magnetic atom, in place of −0.033.", "In its projected form, r²SCAN sees the spin density only along the direction that is being tested, so a tilt of the spins away from that direction has no exchange field.", "By the DFT code's own check, second variation's spin–orbit part may be off even in sign, through terms of higher order in the coupling or too coarse a k-mesh.", "The finest k-mesh has 1,200 points. The directions' energies are summed on it by tetrahedra, which have no smearing but converge more slowly with the k-mesh. The density, the spin and orbital moments and the elements' shares have a Gaussian smearing of 0.1 eV. The PAW data and the cutoff, of 528 eV, are the defaults of the DFT code.", "The remaining notes are on the crystal's structure and ground state.", "In its magnetic order, a distortion strains the crystal by up to 0.3%, which is averaged out in the structure that is given."]}, "run_times": {"this_property": ["r²SCAN single point (14 atoms, 150 k-points, spin-polarised): 25 s on 8 vCPUs (Intel Xeon).", "NumPy and SciPy, dipolar sum over the spin density: 6 s on 8 vCPUs (Intel Xeon).", "r²SCAN single point with force-theorem magnetic anisotropy, continued from the converged state (14 atoms, 150 k-points, 1,200-point k-mesh for the non-self-consistent bands, spin-polarised): 4.1 min on 8 vCPUs (Intel Xeon).", "Together these used 37 vCPU-minutes."]}}